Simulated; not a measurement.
{"formula": "K3YbV2O8", "space_group": "P-3m1", "property": "Bader charges", "method": {"name": "r²SCAN, with Bader's analysis of the density", "program": "our DFT code", "known_error": "In our tests on over 100 crystals, our DFT code's and VASP's mean charges of an element differed by 0.01 e in the median, and by about 0.3 e at most, in perchlorates, where our DFT code's match a calculation with all the electrons."}, "notes": ["Sites are numbered by element in the order of the structure's list, and are given only where an element's atoms differ by 0.05 e or more.", "A Bader charge is not an oxidation state: in a salt it's usually smaller, and in an alloy it also counts how the atoms share the space.", "Our own script averages the atoms' charges, and gives any maximum of the density on a bond between two like atoms of a non-metal or metalloid to those atoms.", "The values leave out spin–orbit coupling.", "The remaining notes are on the crystal's structure and ground state.", "r²SCAN binds trivalent Yb too weakly, by about 0.6 eV for each Yb atom beyond its usual error, and divalent YbCl₂ by 0.4, in our tests against measurement. It also puts Yb's filled 4f levels too high, which narrows the gap of a compound of divalent Yb or closes it.", "Beside the open 4f shell of trivalent Ce, Eu or Yb, the gap in r²SCAN usually opens at the 4f levels, and was 4 to 8 times too narrow in our tests on five oxides.", "With spin–orbit coupling a gap in r²SCAN is usually too narrow, so it needn't be nearer the real one than the gap without.", "r²SCAN can choose the wrong magnetic order, or give one to a crystal that really has none."], "caution": "The crystal's structure or ground state is in some doubt; see the notes after the results.", "structure": {"cell": {"a": 5.884, "c": 7.486}, "sites": [["K", "1a", 0, 0, 0], ["K", "2d", "1/3", "2/3", 0.3182], ["Yb", "1b", 0, 0, 0.5], ["V", "2d", "1/3", "2/3", 0.7575], ["O", "2d", "1/3", "2/3", 0.9772], ["O", "6i", 0.1741, 0.8259, 0.6755]], "relaxed_in": "r²SCAN", "starting_structure": "a calculated one from the Materials Project"}, "values": {"mean_charges_e": {"K": 0.87, "Yb": 2.21, "V": 2.24, "O": -1.16}, "charges_of_unlike_sites_e": {"O1": -1.02, "O2": -1.21}, "mean_basin_volumes_Å3": {"K": 19.4, "Yb": 12.1, "V": 7.5, "O": 17.4}}, "ground_state": {"method": "r²SCAN", "program": "our DFT code", "energy_above_hull_meV_per_atom": 0, "magnetic_order": "ferromagnetic", "kind_of_order_is_decided_in_this_method": false}, "notes_on_the_results": {"notes": ["The remaining notes are on the crystal's structure and ground state.", "The magnetic order is undecided, since the runs disagree on how the lowest states rank.", "The magnetic order is in doubt, since the runs that ranked the orders may have filled the orbitals differently.", "An earlier run with moments ended about 22 meV per atom below the ground state that is given, in a state of the electrons that the final runs didn't find again. So the crystal's energy is probably too high by about that, and the differences between its magnetic orders are in doubt."]}, "run_times": {"this_property": ["Our DFT code, r²SCAN single point with Bader charges (14 atoms, 48 k-points, spin-polarised): 26 s on 4 vCPUs (AMD EPYC)."]}}